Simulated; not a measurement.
{"formula": "CoAsO4", "space_group": "I4_1md", "property": "Seebeck coefficient against doping and temperature", "of": {"carriers": "electrons"}, "method": {"name": "Boltzmann equation at a constant relaxation time, on r²SCAN+U's bands with spin–orbit coupling", "program": "The DFT code and BoltzTraP2 26.3.1", "known_error": "In our only tests with gaps over 1 eV in r²SCAN, on three oxides and TiCoSb, whose gaps reach 2.2 eV, it fell short of all 14 measured coefficients, typically by a third."}, "notes": ["BoltzTraP2 interpolated the bands from 153 k-points that symmetry leaves distinct, and misses further points near the edges by about 1 meV.", "Each mass is that of one parabolic band with as many electrons and the same conductivity or Seebeck coefficient.", "The values without an axis are for grains of all orientations side by side.", "While one sign of carrier conducts, the coefficient depends on how the relaxation time changes with energy, and not on its length. The second set of values has scattering in proportion to the density of states, which in doped crystals missed measurements by more, nearly always falling short, and sometimes had the wrong sign.", "Doping only moves the Fermi level in the static crystal's bands, which is crude at 10²¹ per cm³. Phonon drag and polarons are left out, and whether the crystal can be so doped or so heated isn't calculated.", "The remaining notes are on the crystal's structure and ground state.", "In a compound of low-spin Fe, Co or Ni without moments, the gap in r²SCAN+U can be too wide as well as too narrow."], "caution": "The crystal's structure or ground state is in some doubt; see the notes after the results.", "structure": {"cell": {"a": 6.149, "c": 5.677}, "sites": [["Co", "4a", 0, 0, 0], ["As", "4a", 0, 0, 0.4877], ["O", "8b", 0, 0.1908, 0.7369], ["O", "8b", 0, 0.1927, 0.2533]], "relaxed_in": "r²SCAN+U (U = 2.3 eV on Co)", "starting_structure": "a calculated one from the Alexandria database"}, "values": {"net_doping_per_cm3": [1e+18, 1e+19, 1e+20, 1e+21], "seebeck_coefficient_microvolt_per_K": {"300 K": [-528, -338, -184, -98], "600 K": [-713, -516, -327, -174], "900 K": [-800, -602, -406, -224]}, "seebeck_coefficient_with_scattering_by_density_of_states_microvolt_per_K": {"300 K": [-377, -188, -53, -2], "600 K": [-547, -350, -166, -38], "900 K": [-650, -452, -258, -93]}, "seebeck_coefficient_by_axis_microvolt_per_K": {"a": {"300 K": [-534, -344, -189, -100], "600 K": [-718, -520, -331, -176], "900 K": [-801, -603, -406, -223]}, "c": {"300 K": [-511, -321, -170, -91], "600 K": [-698, -500, -313, -167], "900 K": [-796, -597, -402, -225]}}, "conductivity_over_relaxation_time_1e18_per_ohm_m_s": {"300 K": [0.036, 0.35, 2.9, 20], "600 K": [0.02, 0.2, 1.9, 15], "900 K": [0.014, 0.14, 1.3, 12]}, "conductivity_over_relaxation_time_by_axis_1e18_per_ohm_m_s": {"a": {"300 K": [0.041, 0.4, 3.4, 23], "600 K": [0.024, 0.24, 2.3, 18], "900 K": [0.016, 0.16, 1.6, 14]}, "c": {"300 K": [0.027, 0.26, 2.0, 12], "600 K": [0.013, 0.13, 1.2, 9.1], "900 K": [0.0084, 0.084, 0.82, 7.1]}}, "fermi_level_above_the_conduction_band_bottom_eV": {"300 K": [-0.08, -0.02, 0.06, 0.16], "600 K": [-0.26, -0.14, -0.02, 0.12], "900 K": [-0.49, -0.31, -0.13, 0.06]}, "conductivity_mass_in_electron_masses": {"300 K": [0.78, 0.8, 0.96, 1.4], "600 K": [1.4, 1.4, 1.5, 1.9], "900 K": [2.1, 2.1, 2.1, 2.4]}, "seebeck_mass_in_electron_masses": {"300 K": [1.3, 1.4, 1.8, 3.5], "600 K": [2.7, 2.8, 2.9, 3.8], "900 K": [3.6, 3.6, 3.6, 3.9]}, "highest_power_factor_over_relaxation_time_1e10_W_per_m_K2_s": {"300 K": 19, "600 K": 46, "900 K": 58}, "doping_at_that_power_factor_per_cm3": {"300 K": 1e+21, "600 K": 1e+21, "900 K": 1e+21}, "seebeck_coefficient_at_that_power_factor_microvolt_per_K": {"300 K": -98, "600 K": -174, "900 K": -224}, "with_a_coefficient_of_at_least_100_microvolt_per_K": {"highest_power_factor_over_relaxation_time_1e10_W_per_m_K2_s": {"300 K": 19}, "doping_at_that_power_factor_per_cm3": {"300 K": 9e+20}, "seebeck_coefficient_at_that_power_factor_microvolt_per_K": {"300 K": -100}}, "gap_of_these_bands_eV": 2.01}, "ground_state": {"method": "r²SCAN+U", "program": "dft", "energy_above_hull_meV_per_atom": 29, "magnetic_order": "none"}, "notes_on_the_results": {"notes": ["The bands have a gap of 2.01 eV, against a gap of 2.01 eV without spin–orbit coupling.", "Within 0.3 eV of their bottom, the conduction bands have minima at Γ (one valley), at a point near k = (0, 0, 0.9) (2 valleys, 0.04 eV higher), at the zone-boundary point k = (1, 0, 0) (one valley, in one spin–orbit branch, 0.08 eV higher), at Γ (one valley, 0.12 eV higher) and further off at other points. Here k is in the reciprocal axes of the conventional cell. Valleys with a barrier of under 15 meV between them count as one. Where the coupling parts the spins, a valley that is named for a point may lie beside it.", "The highest power factor is sought among the dopings of 10¹⁷ to 10²¹ per cm³ that give the coefficient the carriers' own sign, and leave the Fermi level within 0.5 eV of the gap. At 300, 600 and 900 K it is still rising at one of those limits. At 300 K its coefficient is under 100 μV/K in size, so the carriers' own conduction of heat would leave a poor thermoelectric.", "The remaining notes are on the crystal's structure and ground state.", "Learned potentials relaxed some other structures of this formula and put them higher, and DFT didn't calculate them, so one may still be lower."]}, "run_times": {"this_property": ["r²SCAN+U+SOC single point with band energies, 3 runs (12 atoms, 5×5×5 k-mesh): from 8 s (bands at 40 k-points) to 27 s (bands at 121 k-points) on 16 vCPUs, summing to 47 s.", "BoltzTraP2, band interpolation and Boltzmann transport (12 atoms, 22 bands, 153 irreducible k-points): 16 s on 4 vCPUs (AMD EPYC).", "BoltzTraP2, band interpolation and search for valleys (12 atoms, 22 bands, 153 irreducible k-points): 4 s on 4 vCPUs (AMD EPYC).", "Together these used 14 vCPU-minutes."]}}